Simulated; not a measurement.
{"material": "amorphous AlN on monolayer MoS₂", "family": "amorphous insulators on monolayer channels", "design": {"channel": "MoS2", "host": "Al", "guest": null, "share": 0.3, "nitrogen": 1}, "what": "one periodic stack of amorphous AlN and monolayer MoS₂, with two interfaces", "formula": "Al79Mo12H8N81OS24", "method": "A stack is periodic, with one perfect trigonal prismatic sheet of 12 formula units between the two faces of a film of the insulator. The film was melted and quenched alone by the learned potential PET-MAD, with every mass set to 25 u, and four hydrogens on each face, which extra anions balance (two H₂O in an oxide). Restraints kept it within 21 Å, the anions apart, and each hydrogen on an anion near its face. That potential, with D3's dispersion, laid the sheet on the film and set the stack's height. Then r²SCAN+rVV10 relaxed its atoms for up to about eight steps at Γ, and r²SCAN at one other k-point lined up the sheet and the film's middle by the potentials at their atoms. The insulator's edges are medians over 6 cells of the glass alone, which PET-MAD quenched and r²SCAN relaxed. They are from PBE0 with 1/ε∞ of exact exchange, in one snapshot of PET-MAD's zero-point and 300 K vibrations. The sheet is cut from the 2H crystal, as r²SCAN+rVV10 relaxes that. Its edges are the free sheet's in HSE06, each moved as spin–orbit coupling moves r²SCAN's. The code is our DFT code, but for the crystal, the spin–orbit shifts and the glass's ε∞, which are VASP's.", "check_against_measurements": {"summary": "This method failed its check, against 20 barriers for holes by photoemission on MoS₂ and WS₂ of one or more layers. A change of insulator was 1.31 eV off (root mean square), where 0.5 was allowed and predicting no change gives 1.28. The values were 1.0 eV off, and the worst, one each of TiO₂ and ZnO, 2.5 eV. Three changes of channel on silica were 0.95 eV off, against 0.57. Six conduction edges by internal photoemission were from 0.4 eV too low to 1.4 eV too high. These figures are from before hydrogen was tethered to the anions in the melt. The channel's gap, which the barrier for electrons subtracts, is unchecked, as are the density, the permittivity and the bonds.", "properties": {}}, "caveats": ["The barriers rest on the dipoles of the film's faces, which the potential and the assumed amount of hydrogen set, and the standard errors leave that out. The potential feels no long-range field, and nothing keeps a film unpolarised. So a stack's barriers are for the film's middle, between faces whose own can differ by 2 eV. An insulator that is grown on a sheet may meet it quite differently, and its screening of the sheet's gap isn't included.", "A stack has a gap if r²SCAN gives it over 0.3 eV at its one k-point. The others are averaged in, and the mean is unsound if they are the majority.", "By our own rule, a cell is partly crystallised if its cations' strongest Bragg peak is over half a perfect crystal's. Glassy ones have 0.15 to 0.4 of it, and some lie between.", "The hybrid's gaps of these glasses can miss those of real films by about 2 eV either way. Silica's is 9.9 eV against a measured 8.9 (Afanas'ev and Stesmans, 2000).", "The quick quench leaves defects in some films, such as molecules of water, or silicon with under four anions."], "this_stack": {"electron_barrier_ev": 1.217, "hole_barrier_ev": 0.334, "r2scan_gap_at_one_k_point_ev": 1.16}, "mean_of_all_stacks": {"electron_barrier_ev": 1.31, "hole_barrier_ev": 0.24, "percent_with_a_gap": 68.75}, "partly_crystallised": false, "strongest_bragg_peak_of_the_cations": 0.422, "closest_pair_across_without_hydrogen": {"atoms": "S–Al", "angstrom": 2.73}, "hydrogens_on_no_anion": 0, "quench_ps": 14.4, "structure_from_learned_potential": {"lattice_angstrom": [[11.0, 0.0, 0.0], [-5.5, 9.526, 0.0], [0.0, 0.0, 26.144]], "sites_fractional": [["Mo", 0.196, 0.691, 0.0567], ["S", 0.8645, 0.3589, 0.9967], ["S", 0.8628, 0.3573, 0.1158], ["Mo", 0.3633, 0.0249, 0.0564], ["S", 0.0298, 0.6887, 0.9967], ["S", 0.0296, 0.6928, 0.1161], ["Mo", 0.197, 0.1915, 0.0571], ["S", 0.8671, 0.8613, 0.9954], ["S", 0.8616, 0.859, 0.1102], ["Mo", 0.3629, 0.525, 0.0564], ["S", 0.0343, 0.1951, 0.9965], ["S", 0.0282, 0.1902, 0.1155], ["Mo", 0.53, 0.8583, 0.0554], ["S", 0.1963, 0.5255, 0.9971], ["S", 0.1967, 0.5249, 0.1162], ["Mo", 0.5306, 0.3587, 0.0565], ["S", 0.1983, 0.0263, 0.9974], ["S", 0.1958, 0.0237, 0.1161], ["Mo", 0.6952, 0.6901, 0.0539], ["S", 0.363, 0.358, 0.9979], ["S", 0.364, 0.3594, 0.1163], ["Mo", 0.8636, 0.0277, 0.054], ["S", 0.5273, 0.69, 0.996], ["S", 0.532, 0.6928, 0.1147], ["Mo", 0.6966, 0.1913, 0.0558], ["S", 0.3615, 0.8574, 0.9966], ["S", 0.3644, 0.8587, 0.1156], ["Mo", 0.8639, 0.5248, 0.0567], ["S", 0.5298, 0.1921, 0.9968], ["S", 0.5307, 0.1917, 0.1156], ["Mo", 0.032, 0.858, 0.055], ["S", 0.698, 0.523, 0.9966], ["S", 0.6972, 0.5277, 0.1153], ["Mo", 0.0307, 0.3586, 0.0564], ["S", 0.6953, 0.0256, 0.9953], ["S", 0.6974, 0.0247, 0.1147], ["Al", 0.6001, 0.9641, 0.7599], ["N", 0.4504, 0.6789, 0.8626], ["Al", 0.2318, 0.2027, 0.2952], ["Al", 0.2387, 0.424, 0.7705], ["N", 0.3928, 0.2389, 0.4675], ["Al", 0.8787, 0.8673, 0.5264], ["Al", 0.3456, 0.6737, 0.5938], ["Al", 0.0431, 0.5708, 0.7686], ["Al", 0.3912, 0.7065, 0.3924], ["Al", 0.6525, 0.8279, 0.6153], ["Al", 0.7638, 0.3696, 0.824], ["N", 0.5699, 0.0735, 0.7146], ["Al", 0.8915, 0.0188, 0.2679], ["N", 0.7164, 0.6938, 0.3906], ["Al", 0.378, 0.481, 0.8688], ["Al", 0.5689, 0.06, 0.5705], ["Al", 0.0343, 0.2038, 0.7103], ["N", 0.2951, 0.8672, 0.8323], ["N", 0.6403, 0.7442, 0.6806], ["Al", 0.0471, 0.3518, 0.2926], ["N", 0.843, 0.8689, 0.5935], ["N", 0.3703, 0.3954, 0.8031], ["Al", 0.7068, 0.6761, 0.4635], ["N", 0.3966, 0.5396, 0.3704], ["Al", 0.7192, 0.8667, 0.3664], ["Al", 0.065, 0.5331, 0.3932], ["Al", 0.7219, 0.3612, 0.3936], ["Al", 0.3421, 0.8448, 0.4955], ["Al", 0.7329, 0.1923, 0.2943], ["N", 0.1717, 0.5109, 0.612], ["Al", 0.9001, 0.5665, 0.4597], ["N", 0.2167, 0.9098, 0.7024], ["N", 0.567, 0.5116, 0.4981], ["Al", 0.546, 0.535, 0.5714], ["N", 0.2194, 0.6976, 0.3684], ["N", 0.0496, 0.8543, 0.8913], ["N", 0.9092, 0.4196, 0.5679], ["N", 0.0515, 0.5289, 0.2756], ["N", 0.4056, 0.3703, 0.6065], ["Al", 0.3927, 0.9385, 0.6742], ["Al", 0.0767, 0.6019, 0.5796], ["Al", 0.5468, 0.862, 0.2943], ["Al", 0.3387, 0.7272, 0.8222], ["N", 0.4061, 0.0167, 0.6108], ["Al", 0.7014, 0.5923, 0.8691], ["Al", 0.7511, 0.7279, 0.2665], ["N", 0.3868, 0.7028, 0.2752], ["Al", 0.2216, 0.9681, 0.8643], ["N", 0.7354, 0.7765, 0.8809], ["N", 0.5671, 0.5408, 0.2761], ["N", 0.2419, 0.7016, 0.5436], ["Al", 0.0625, 0.3805, 0.8412], ["Al", 0.2163, 0.5767, 0.6764], ["N", 0.5173, 0.6949, 0.571], ["N", 0.5534, 0.0353, 0.2899], ["Al", 0.5468, 0.8029, 0.5063], ["O", 0.8677, 0.2789, 0.8385], ["N", 0.2095, 0.8672, 0.288], ["Al", 0.467, 0.7017, 0.7084], ["Al", 0.2166, 0.869, 0.364], ["N", 0.7203, 0.8644, 0.2947], ["N", 0.0308, 0.0267, 0.4889], ["N", 0.8885, 0.6987, 0.2975], ["N", 0.7056, 0.0237, 0.6154], ["Al", 0.3861, 0.0403, 0.291], ["Al", 0.6754, 0.5872, 0.6751], ["Al", 0.2075, 0.8887, 0.7743], ["Al", 0.2417, 0.0951, 0.5031], ["N", 0.4807, 0.7802, 0.7713], ["N", 0.0577, 0.7544, 0.607], ["N", 0.0616, 0.58, 0.6982], ["N", 0.0282, 0.7251, 0.7867], ["N", 0.5912, 0.256, 0.5589], ["N", 0.2106, 0.2227, 0.6818], ["N", 0.2186, 0.3912, 0.4938], ["Al", 0.0079, 0.3436, 0.6075], ["Al", 0.5474, 0.4594, 0.7784], ["N", 0.9693, 0.0799, 0.8715], ["Al", 0.902, 0.1215, 0.8143], ["N", 0.9026, 0.2019, 0.4729], ["Al", 0.2232, 0.3704, 0.3663], ["N", 0.5492, 0.4246, 0.7087], ["Al", 0.0612, 0.2212, 0.51], ["N", 0.3915, 0.2041, 0.2755], ["N", 0.7129, 0.5605, 0.6055], ["N", 0.89, 0.7183, 0.4851], ["N", 0.2194, 0.9171, 0.4974], ["Al", 0.6259, 0.7698, 0.8191], ["N", 0.3738, 0.759, 0.6612], ["Al", 0.4253, 0.1977, 0.5949], ["N", 0.8982, 0.8685, 0.2247], ["Al", 0.7215, 0.1498, 0.6659], ["N", 0.3849, 0.038, 0.3736], ["Al", 0.901, 0.0475, 0.622], ["N", 0.9555, 0.0154, 0.6915], ["N", 0.7196, 0.3209, 0.6626], ["N", 0.7305, 0.3666, 0.2774], ["Al", 0.208, 0.2288, 0.608], ["Al", 0.8921, 0.5329, 0.3015], ["Al", 0.5587, 0.5335, 0.3694], ["N", 0.8897, 0.1877, 0.2731], ["N", 0.2944, 0.1571, 0.8828], ["Al", 0.3872, 0.2026, 0.3947], ["N", 0.0575, 0.0366, 0.2975], ["Al", 0.6165, 0.2918, 0.7261], ["N", 0.0561, 0.8703, 0.3907], ["N", 0.5246, 0.9548, 0.5146], ["Al", 0.3802, 0.4003, 0.4788], ["Al", 0.3676, 0.2216, 0.8144], ["Al", 0.1629, 0.0546, 0.7156], ["N", 0.8694, 0.7098, 0.6949], ["N", 0.8823, 0.0292, 0.3894], ["N", 0.8372, 0.4459, 0.759], ["Al", 0.8937, 0.2098, 0.3948], ["N", 0.9278, 0.2648, 0.6729], ["Al", 0.225, 0.7001, 0.2934], ["Al", 0.8437, 0.6317, 0.7631], ["N", 0.0516, 0.3677, 0.3684], ["Al", 0.5552, 0.3543, 0.2949], ["N", 0.1747, 0.5477, 0.8035], ["N", 0.8927, 0.5389, 0.3784], ["N", 0.237, 0.1, 0.5729], ["Al", 0.893, 0.4085, 0.696], ["N", 0.5613, 0.367, 0.3689], ["Al", 0.5803, 0.3347, 0.4971], ["Al", 0.8847, 0.3511, 0.4974], ["N", 0.3236, 0.5114, 0.7088], ["N", 0.7295, 0.2052, 0.3707], ["Al", 0.0407, 0.871, 0.2705], ["N", 0.7593, 0.9583, 0.7808], ["N", 0.0357, 0.2017, 0.5821], ["N", 0.3826, 0.7059, 0.4622], ["Al", 0.0577, 0.8701, 0.4611], ["Al", 0.2186, 0.563, 0.4919], ["Al", 0.1461, 0.2013, 0.8879], ["N", 0.7471, 0.3846, 0.4648], ["N", 0.2265, 0.2057, 0.3747], ["Al", 0.0536, 0.0389, 0.3689], ["Al", 0.5532, 0.0358, 0.3675], ["Al", 0.8885, 0.7104, 0.368], ["Al", 0.2197, 0.9173, 0.577], ["Al", 0.9201, 0.9076, 0.8905], ["N", 0.5521, 0.8676, 0.372], ["N", 0.1899, 0.3798, 0.8864], ["Al", 0.3798, 0.3896, 0.679], ["N", 0.0562, 0.2652, 0.7772], ["Al", 0.8574, 0.0186, 0.4588], ["N", 0.2257, 0.3694, 0.2896], ["Al", 0.879, 0.7322, 0.6168], ["N", 0.0403, 0.5214, 0.4651], ["N", 0.8305, 0.5324, 0.8632], ["N", 0.5299, 0.4766, 0.896], ["N", 0.6904, 0.6413, 0.7921], ["N", 0.5686, 0.2977, 0.7982], ["Al", 0.3872, 0.5442, 0.2916], ["Al", 0.0624, 0.7445, 0.6806], ["Al", 0.994, 0.6961, 0.8565], ["Al", 0.8037, 0.8637, 0.7207], ["Al", 0.7363, 0.3971, 0.5981], ["N", 0.7274, 0.8464, 0.4862], ["N", 0.2211, 0.0617, 0.7849], ["H", 0.0434, 0.528, 0.2365], ["H", 0.7383, 0.3712, 0.2382], ["H", 0.5355, 0.5052, 0.2392], ["H", 0.9038, 0.8707, 0.1861], ["H", 0.3607, 0.1927, 0.9132], ["H", 0.6826, 0.7762, 0.9129], ["H", 0.4678, 0.7107, 0.8998], ["H", 0.5219, 0.3866, 0.9092]]}, "structure_after_r2scan": {"lattice_angstrom": [[11.0, 0.0, 0.0], [-5.5, 9.526, 0.0], [0.0, 0.0, 26.144]], "sites_fractional": [["Mo", 0.2102, 0.7059, 0.0572], ["S", 0.8774, 0.3736, 0.9964], ["S", 0.8765, 0.3726, 0.1161], ["Mo", 0.3768, 0.0396, 0.0571], ["S", 0.0442, 0.7038, 0.9966], ["S", 0.0428, 0.7066, 0.1165], ["Mo", 0.2091, 0.2052, 0.0575], ["S", 0.8796, 0.8754, 0.9946], ["S", 0.8746, 0.8731, 0.1104], ["Mo", 0.3753, 0.5388, 0.0565], ["S", 0.0463, 0.2089, 0.9961], ["S", 0.0407, 0.2047, 0.1161], ["Mo", 0.5435, 0.8731, 0.0561], ["S", 0.2097, 0.5405, 0.9966], ["S", 0.2096, 0.5388, 0.1168], ["Mo", 0.543, 0.373, 0.0565], ["S", 0.2111, 0.0395, 0.9974], ["S", 0.208, 0.0369, 0.1167], ["Mo", 0.708, 0.7041, 0.0538], ["S", 0.3746, 0.3713, 0.9976], ["S", 0.3766, 0.373, 0.1168], ["Mo", 0.8764, 0.0423, 0.0543], ["S", 0.5396, 0.7043, 0.9958], ["S", 0.545, 0.7062, 0.1153], ["Mo", 0.7099, 0.2063, 0.056], ["S", 0.3757, 0.8728, 0.9968], ["S", 0.3782, 0.8731, 0.1166], ["Mo", 0.8767, 0.5396, 0.0567], ["S", 0.5424, 0.2059, 0.9966], ["S", 0.5443, 0.207, 0.1164], ["Mo", 0.0446, 0.8718, 0.0552], ["S", 0.7099, 0.5368, 0.9958], ["S", 0.7097, 0.5417, 0.1157], ["Mo", 0.0442, 0.3736, 0.0563], ["S", 0.7081, 0.0402, 0.9952], ["S", 0.7109, 0.0397, 0.1155], ["Al", 0.5987, 0.9617, 0.7597], ["N", 0.4513, 0.6792, 0.8624], ["Al", 0.2279, 0.1987, 0.295], ["Al", 0.2383, 0.423, 0.7707], ["N", 0.3894, 0.2356, 0.467], ["Al", 0.8754, 0.863, 0.5262], ["Al", 0.3424, 0.6713, 0.5937], ["Al", 0.0415, 0.5685, 0.7691], ["Al", 0.3871, 0.7028, 0.3921], ["Al", 0.6494, 0.8247, 0.6153], ["Al", 0.7627, 0.3674, 0.8244], ["N", 0.5676, 0.0711, 0.7149], ["Al", 0.887, 0.0143, 0.2682], ["N", 0.7123, 0.6897, 0.3907], ["Al", 0.3784, 0.4813, 0.8693], ["Al", 0.565, 0.0569, 0.5706], ["Al", 0.0325, 0.2014, 0.7108], ["N", 0.2952, 0.8675, 0.8321], ["N", 0.6377, 0.7418, 0.6808], ["Al", 0.043, 0.3477, 0.2917], ["N", 0.8395, 0.8653, 0.5934], ["N", 0.3696, 0.3942, 0.8041], ["Al", 0.7032, 0.672, 0.4635], ["N", 0.3928, 0.536, 0.3693], ["Al", 0.7145, 0.8623, 0.3666], ["Al", 0.0617, 0.5288, 0.3929], ["Al", 0.7175, 0.3567, 0.3935], ["Al", 0.3385, 0.8412, 0.4956], ["Al", 0.7291, 0.1885, 0.2936], ["N", 0.1689, 0.5073, 0.612], ["Al", 0.8962, 0.5621, 0.4587], ["N", 0.2139, 0.9075, 0.7028], ["N", 0.5629, 0.5077, 0.4983], ["Al", 0.543, 0.5321, 0.5714], ["N", 0.2154, 0.6932, 0.3677], ["N", 0.0495, 0.8527, 0.8918], ["N", 0.9064, 0.4153, 0.568], ["N", 0.0473, 0.5251, 0.2752], ["N", 0.4026, 0.3674, 0.6067], ["Al", 0.3894, 0.9352, 0.6743], ["Al", 0.0731, 0.5979, 0.5798], ["Al", 0.543, 0.858, 0.2944], ["Al", 0.3376, 0.7262, 0.8224], ["N", 0.4029, 0.0145, 0.611], ["Al", 0.7003, 0.5907, 0.8688], ["Al", 0.7458, 0.7223, 0.2665], ["N", 0.3835, 0.6993, 0.2743], ["Al", 0.2206, 0.9674, 0.8636], ["N", 0.7359, 0.7756, 0.8811], ["N", 0.5629, 0.5364, 0.2749], ["N", 0.2376, 0.6981, 0.5437], ["Al", 0.0615, 0.3783, 0.8414], ["Al", 0.2135, 0.5734, 0.6762], ["N", 0.5143, 0.6921, 0.5709], ["N", 0.5497, 0.0314, 0.29], ["Al", 0.5438, 0.7995, 0.5064], ["O", 0.8662, 0.2759, 0.8388], ["N", 0.2057, 0.8632, 0.2878], ["Al", 0.4639, 0.6991, 0.7083], ["Al", 0.2124, 0.8646, 0.3636], ["N", 0.7161, 0.8595, 0.295], ["N", 0.0269, 0.0226, 0.4891], ["N", 0.8843, 0.6943, 0.2977], ["N", 0.7035, 0.0208, 0.6155], ["Al", 0.3822, 0.0368, 0.291], ["Al", 0.6722, 0.5847, 0.6749], ["Al", 0.2046, 0.886, 0.7746], ["Al", 0.2384, 0.0919, 0.5031], ["N", 0.4796, 0.778, 0.7713], ["N", 0.0545, 0.7508, 0.6073], ["N", 0.0591, 0.5775, 0.6984], ["N", 0.0258, 0.7223, 0.7875], ["N", 0.5879, 0.2529, 0.5591], ["N", 0.2087, 0.2196, 0.6819], ["N", 0.2148, 0.3874, 0.4946], ["Al", 0.0053, 0.3402, 0.6081], ["Al", 0.5455, 0.457, 0.7781], ["N", 0.9695, 0.0789, 0.8719], ["Al", 0.9004, 0.1194, 0.8147], ["N", 0.8995, 0.198, 0.4724], ["Al", 0.2193, 0.3668, 0.3651], ["N", 0.5471, 0.4218, 0.7087], ["Al", 0.0568, 0.2172, 0.5104], ["N", 0.3874, 0.2004, 0.2747], ["N", 0.7106, 0.5576, 0.6057], ["N", 0.8867, 0.7139, 0.485], ["N", 0.2157, 0.9135, 0.4975], ["Al", 0.6254, 0.7676, 0.819], ["N", 0.3703, 0.756, 0.6611], ["Al", 0.4221, 0.1948, 0.5952], ["N", 0.893, 0.8626, 0.2248], ["Al", 0.7202, 0.147, 0.6662], ["N", 0.3807, 0.0344, 0.3722], ["Al", 0.8986, 0.0438, 0.6219], ["N", 0.955, 0.0127, 0.6911], ["N", 0.7178, 0.3182, 0.6632], ["N", 0.727, 0.3631, 0.2772], ["Al", 0.2051, 0.2261, 0.608], ["Al", 0.8884, 0.5289, 0.3018], ["Al", 0.5544, 0.5294, 0.3697], ["N", 0.8856, 0.1834, 0.2723], ["N", 0.2954, 0.1564, 0.8821], ["Al", 0.3832, 0.1986, 0.3943], ["N", 0.0538, 0.0323, 0.2971], ["Al", 0.6131, 0.288, 0.726], ["N", 0.0521, 0.8665, 0.3904], ["N", 0.5208, 0.951, 0.5148], ["Al", 0.3761, 0.3967, 0.4789], ["Al", 0.3667, 0.2189, 0.8136], ["Al", 0.159, 0.051, 0.7156], ["N", 0.8667, 0.7081, 0.6952], ["N", 0.8789, 0.0253, 0.389], ["N", 0.837, 0.4447, 0.7598], ["Al", 0.8897, 0.2056, 0.3945], ["N", 0.9258, 0.2625, 0.6739], ["Al", 0.2214, 0.6961, 0.2926], ["Al", 0.8422, 0.629, 0.7629], ["N", 0.0473, 0.3633, 0.3675], ["Al", 0.5512, 0.3504, 0.2941], ["N", 0.1735, 0.5461, 0.8041], ["N", 0.8889, 0.5348, 0.3785], ["N", 0.2344, 0.0976, 0.5727], ["Al", 0.8907, 0.4054, 0.6968], ["N", 0.5575, 0.3632, 0.3684], ["Al", 0.5766, 0.3312, 0.4972], ["Al", 0.8818, 0.3478, 0.4974], ["N", 0.3212, 0.5087, 0.7089], ["N", 0.7259, 0.2015, 0.3701], ["Al", 0.0369, 0.8661, 0.2704], ["N", 0.7586, 0.9562, 0.7806], ["N", 0.0322, 0.198, 0.5824], ["N", 0.3788, 0.7024, 0.4621], ["Al", 0.0544, 0.8667, 0.4611], ["Al", 0.2146, 0.5595, 0.492], ["Al", 0.148, 0.2011, 0.8861], ["N", 0.7432, 0.3804, 0.4646], ["N", 0.223, 0.2024, 0.3737], ["Al", 0.0501, 0.035, 0.3685], ["Al", 0.5493, 0.0323, 0.3665], ["Al", 0.8844, 0.7066, 0.368], ["Al", 0.217, 0.9142, 0.5769], ["Al", 0.9199, 0.9066, 0.8914], ["N", 0.5476, 0.8639, 0.3713], ["N", 0.1898, 0.3796, 0.8875], ["Al", 0.3773, 0.3866, 0.6791], ["N", 0.0559, 0.2636, 0.7779], ["Al", 0.8557, 0.0148, 0.4586], ["N", 0.2218, 0.3656, 0.2891], ["Al", 0.8763, 0.7292, 0.6167], ["N", 0.0367, 0.5172, 0.4646], ["N", 0.8289, 0.5295, 0.865], ["N", 0.5301, 0.4789, 0.8987], ["N", 0.689, 0.6364, 0.7935], ["N", 0.5668, 0.2959, 0.798], ["Al", 0.3837, 0.5406, 0.291], ["Al", 0.0605, 0.7419, 0.6806], ["Al", 0.9916, 0.6932, 0.8574], ["Al", 0.8029, 0.8609, 0.7199], ["Al", 0.7335, 0.3936, 0.5984], ["N", 0.7243, 0.8429, 0.486], ["N", 0.2161, 0.0585, 0.7855], ["H", 0.0371, 0.5239, 0.2361], ["H", 0.7369, 0.3697, 0.2381], ["H", 0.5311, 0.5013, 0.238], ["H", 0.8982, 0.868, 0.1864], ["H", 0.3639, 0.196, 0.9118], ["H", 0.6804, 0.7723, 0.9128], ["H", 0.4694, 0.7111, 0.8997], ["H", 0.5203, 0.3855, 0.9091]]}, "definitions": "The barrier for holes is the channel's valence edge less the insulator's, and that for electrons is the insulator's conduction edge less the channel's. By our own rule, the glass's valence edge passes over one filled level for every 20 anions, which in oxides usually puts it 0.2 to 0.7 eV under the highest, and with nitrogen can put it further. Its conduction edge passes over up to as many empty levels that are spread over fewer than ten atoms.", "run_times": ["r²SCAN and HSE06 on the channel in our DFT code, 2 runs (3 to 12 atoms): 8 to 30 s each on 16 vCPUs (AMD EPYC, Intel Xeon).", "melt, quench and vibrations of the glass with PET-MAD, 6 runs (142 atoms): 3,089 to 3,964 s each on 4 vCPUs (AMD EPYC).", "r²SCAN relaxation of the glass in our DFT code, 6 runs (142 atoms): 77 to 174 s each on 16 vCPUs (AMD EPYC, Intel Xeon).", "levels of the glass in our DFT code, once with HSE06 and twice with dielectric-dependent PBE0, 6 runs (142 atoms): 147 to 551 s each on 16 vCPUs (AMD EPYC, Intel Xeon).", "melt and quench of the film with PET-MAD, 16 runs (169 atoms): 2,270 to 3,282 s each on 4 vCPUs (AMD EPYC).", "relaxation of the sheet on the film with PET-MAD and D3, 16 runs (205 atoms): 475 to 1,348 s each on 4 vCPUs (AMD EPYC).", "r²SCAN+rVV10 relaxation of the stack in our DFT code, 16 runs (205 atoms): 54 to 188 s each on 16 vCPUs (AMD EPYC, Intel Xeon)."]}